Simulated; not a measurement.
{"formula": "Li2ReCl6", "space_group": "R-3", "property": "effective masses", "method": {"name": "r²SCAN+rVV10 without spin–orbit coupling or phonons, as the bare bands' conductivity masses, averaged over each edge's carriers at 300 K", "program": "The DFT code and BoltzTraP2 26.3.1"}, "notes": ["A carrier's mass is the harmonic mean over directions.", "The distance to the next band is the least at one k-point, among the states within 0.1 eV of the edge.", "The masses are averaged over magnetic domains.", "Spin–orbit coupling on its heavy atoms can change the masses markedly.", "The moments are held in their order, which a real crystal may have lost at 300 K. Another order, even of nearly the same energy, can halve or double a heavy mass.", "The remaining notes are on the crystal's structure and ground state.", "Without a U, the gap in r²SCAN+rVV10 of a compound with moments on an open d shell can be several times too narrow.", "With spin–orbit coupling a gap in r²SCAN+rVV10 is usually too narrow, so it needn't be nearer the real one than the gap without.", "The magnetic orders were compared without spin–orbit coupling, which is strong on Re, and can change which is lowest.", "r²SCAN+rVV10 can choose the wrong magnetic order, or give one to a crystal that really has none."], "caution": "Some of these results are doubtful; see the notes after them.", "values": {"electron_mass_mₑ": 7.4, "electron_masses_by_direction_mₑ": {"in the ab plane": 6.4, "along c": 10}, "electron_density_of_states_mass_mₑ": 7.7, "effective_density_of_conduction_states_at_300_K_per_cm3": 5.4e+20, "distance_to_the_next_conduction_band_of_its_spin_eV": 0.02, "hole_mass_mₑ": 4.2, "hole_masses_by_direction_mₑ": {"in the ab plane": 3.9, "along c": 4.8}, "hole_density_of_states_mass_mₑ": 4.6, "effective_density_of_valence_states_at_300_K_per_cm3": 2.5e+20, "distance_to_the_next_valence_band_of_its_spin_eV": 0.09}, "structure": {"cell": {"a": 6.192, "c": 17.248}, "sites": [["Li", "6c", 0, 0, 0.3322], ["Re", "3a", 0, 0, 0], ["Cl", "18f", 0.003, 0.3147, 0.0787]], "relaxed_in": "r²SCAN+rVV10", "starting_structure": "a calculated one, made by putting other elements into a structure from the Materials Project or the Crystallography Open Database and relaxing it with the learned potential PET-OMat"}, "ground_state": {"method": "r²SCAN+rVV10", "program": "dft", "energy_above_hull_meV_per_atom": 0, "magnetic_order": "antiferromagnetic"}, "notes_on_the_results": {"notes": ["The magnetic cell is twice as large as the crystal's primitive cell. That folds the bands, so the next band can be the same one, brought from another wavevector."], "on_the_method": {"known_error": "We have no test on magnets or on bands as narrow as its electrons' and holes', whose masses depend strongly on the functional, and whose real carriers often hop as small polarons."}}, "run_times": {"this_property": ["r²SCAN+rVV10 single point with band energies, 5 runs (18 atoms, 108 k-points, spin-polarised): from 20 s (bands at 74 k-points) to 43 s (bands at 320 k-points) on 16 vCPUs, summing to 2.9 min.", "BoltzTraP2, band interpolation and Boltzmann transport (18 atoms, 12 bands, 351 irreducible k-points): 8 s on 4 vCPUs (AMD EPYC).", "Together these used 46 vCPU-minutes."]}}